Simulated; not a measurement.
{"formula": "ZrCo2Ge2", "space_group": "I4/mmm", "property": "magnetic ordering temperature, exchange couplings and magnons", "method": {"name": "r²SCAN linear response, with a classical Monte Carlo", "program": "The DFT code and UppASD 6.0.2"}, "notes": ["The spins are turned slightly, with all the electrons free to relax, and the energy is mapped on E = −Σ J e·e over pairs of unit vectors, so a positive J favours parallel spins.", "The model leaves out anisotropy, which can hold a collinear order against a small gain.", "The Curie–Weiss temperature is much rougher than an ordering temperature, and can have the wrong sign where couplings compete.", "A coupling's neighbours are the number of such pairs that an atom of its first site has, on average.", "The remaining notes are on the crystal's structure and ground state.", "r²SCAN puts the magnetic metals Cr, Fe and Co too low in energy beside many of their compounds, so one that has been made can seem unstable, most of all where that element is among its competing phases.", "r²SCAN can give a metal moments that are too large, or that the real one lacks, and can choose the wrong order."], "caution": "Some of these results are doubtful; see the notes after them.", "values": {"neel_temperature_K": null, "mean_field_temperature_K": null, "curie_weiss_temperature_K": -86, "model_keeps_the_order": false, "magnon_bandwidth_meV": null, "mean_spins_with_what_they_induce_μB": {"Co": 0.73}, "chief_couplings": [{"pair": "Co–Co", "distance_Å": 2.72, "neighbours": 2, "spins": "parallel", "J_meV": 13.1}, {"pair": "Co–Co", "distance_Å": 2.72, "neighbours": 2, "spins": "opposed", "J_meV": -9.4}, {"pair": "Co–Co", "distance_Å": 3.85, "neighbours": 4, "spins": "opposed", "J_meV": -2.2}, {"pair": "Co–Co", "distance_Å": 5.45, "neighbours": 2, "spins": "parallel", "J_meV": -9.7}, {"pair": "Co–Co", "distance_Å": 5.45, "neighbours": 2, "spins": "parallel", "J_meV": 1.4}, {"pair": "Co–Co", "distance_Å": 5.61, "neighbours": 4, "spins": "opposed", "J_meV": -2.1}, {"pair": "Co–Co", "distance_Å": 5.61, "neighbours": 4, "spins": "parallel", "J_meV": -0.9}, {"pair": "Co–Co", "distance_Å": 6.09, "neighbours": 4, "spins": "opposed", "J_meV": -1.6}, {"pair": "Co–Co", "distance_Å": 6.09, "neighbours": 4, "spins": "parallel", "J_meV": 0.2}, {"pair": "Co–Co", "distance_Å": 6.24, "neighbours": 4, "spins": "opposed", "J_meV": 2.3}, {"pair": "Co–Co", "distance_Å": 6.24, "neighbours": 4, "spins": "opposed", "J_meV": 0.1}, {"pair": "Co–Co", "distance_Å": 8.17, "neighbours": 2, "spins": "opposed", "J_meV": -2.1}, {"pair": "Co–Co", "distance_Å": 8.17, "neighbours": 2, "spins": "parallel", "J_meV": -0.6}]}, "structure": {"cell": {"a": 3.853, "c": 9.811}, "sites": [["Zr", "2a", 0, 0, 0], ["Co", "4d", 0, 0.5, 0.25], ["Ge", "4e", 0, 0, 0.3758]], "relaxed_in": "r²SCAN", "starting_structure": "a calculated one from the Open Quantum Materials Database"}, "ground_state": {"method": "r²SCAN", "program": "dft", "energy_above_hull_meV_per_atom": 47, "magnetic_order": "antiferromagnetic", "kind_of_order_is_decided_in_this_method": false}, "notes_on_the_results": {"notes": ["In this calculation it is a metal.", "All of one atom's couplings add up to: Co +47.7 meV. In such a sum each counts as positive where it favours this order. The model fades them out between 12 and 24 Å, and each sum is of the faded ones, though the chief couplings are given whole. Pairs that the crystal's symmetry relates have different couplings in this order, which no Heisenberg model on a rigid lattice would give. One cause may be that the order strains the cell, so that the pairs' lengths differ from those listed by up to 0.06 Å. The couplings are therefore averaged, and then add up to: Co −7.82 meV. In the model, parallel spins lie 7.2 meV per spin above this order, with the structure held.", "Cooled in UppASD, the model ends in a spiral or canted state, 19 meV per spin below this order. In that state the Co–Co pairs at 3.85 Å that are opposed in this order have a mean cosine of +0.18, and the Co–Co pairs at 5.45 Å that are parallel in this order have a mean cosine of −0.65. That is for the averaged couplings. With those that were calculated, a small turn lowers this order's energy markedly, so a canted state or another order may lie lower.", "In a classical Monte Carlo (UppASD) the cooled state orders at 82 K, against 112 K in mean field. Since that state isn't the collinear order that was calculated, neither of its temperatures is given as a value. Couplings from small turns may not hold so far from the calculated order, so they suggest only that turning some spins would lower it. Moments this small change their size as they turn, which the model leaves out, so the temperatures may be wrong by a factor of two or more.", "The response is on a k-mesh of 675 points, with a smearing of 0.1 eV.", "A metal's distant couplings converge slowly. In our test on 142 metals of up to 16 atoms, by the force theorem, a k-mesh 1.5 times as fine, with the couplings faded out by 36 Å, changed the mean-field temperature by a median 1%. It changed those stiffnesses and magnon speeds that we would give as values by a median 3%, and one in ten by over 14%, and it reversed the order's stability against small turns in 9 of the metals.", "The remaining notes are on the crystal's structure and ground state.", "The magnetic order is undecided, since the lowest states are too close to rank with confidence.", "In its magnetic order, a distortion strains the crystal by up to 1.2%, which is averaged out in the structure that is given."]}, "run_times": {"this_property": ["r²SCAN single point (10 atoms, 5×5×5 k-mesh, spin-polarised, light settings): 14 s on 4 vCPUs (AMD EPYC).", "r²SCAN single point with exchange couplings (10 atoms, 675 k-points, spin-polarised): 27 min on 16 vCPUs (Intel Xeon).", "UppASD, classical Heisenberg Monte Carlo temperature scan with the model's ground state (4 spins and 3,168 couplings per cell, supercells of some thousands of spins): 8.7 min on 4 vCPUs (AMD EPYC).", "Together these used 7.9 vCPU-hours."]}}